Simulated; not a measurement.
{"formula": "Na3ReO5", "space_group": "P3_121", "property": "band gap under pressure", "method": {"name": "r²SCAN, from cells of slightly less and more volume with the shape and atoms relaxed, at 0 K", "program": "dft", "known_error": "In our tests of r²SCAN on nine mostly stiff crystals without moments, the gap's dE/d ln V was on average 1.0 eV from the measured one and its dE/dP 7 meV per GPa, though a soft crystal's error per GPa can be many times that."}, "notes": ["The slopes leave out spin–orbit coupling, which can change them.", "The remaining notes are on the crystal's structure and ground state.", "A measured crystal that otherwise matches it is reported with a distortion to a lower symmetry, which the calculated one lacks.", "The gap in r²SCAN is typically 20 to 30% too narrow, by our tests."], "caution": "Some of these results are doubtful; see the notes after them.", "structure": {"cell": {"a": 5.492, "c": 13.563}, "sites": [["Na", "3a", 0.2772, 0, "1/3"], ["Na", "6c", 0.0755, 0.3771, 0.9175], ["Re", "3b", 0.3773, 0, "5/6"], ["O", "3b", 0.7003, 0, "5/6"], ["O", "6c", 0.1605, 0.8372, 0.9405], ["O", "6c", 0.1675, 0.6609, 0.7705]], "relaxed_in": "r²SCAN", "starting_structure": "a measured one from the Crystallography Open Database"}, "values": {"gap_slope_with_pressure_meV_per_GPa": 14.3, "gap_slope_with_log_volume_eV": -0.72, "least_direct_gap_slope_with_log_volume_eV": -0.76, "hydrostatic_bulk_modulus_GPa": 50.3}, "ground_state": {"method": "r²SCAN", "program": "dft", "energy_above_hull_meV_per_atom": 0, "band_gap_eV": 2.92, "band_gap_with_spin_orbit_eV": 2.87, "magnetic_order": "none"}, "notes_on_the_results": {"notes": ["With 2% less and more volume (steps of 0.02 in ln V), and the shape and atoms relaxed, the pressure changes by +1.05 and −0.96 GPa, which is a bulk modulus of 50.3 GPa. Each 1% of volume changes a by 0.30% and c by 0.39%.", "The r²SCAN gap changes by +14 meV when squeezed and by −14 meV when stretched, so dE/d ln V is −0.72 eV and dE/dP is 14.3 meV per GPa.", "The least direct gap changes by +15 meV when squeezed and by −15 meV when stretched, so its dE/d ln V is −0.76 eV and its dE/dP is 15.0 meV per GPa.", "A slope of under 1 eV in the volume is within the method's error, so even its sign is unsure.", "The remaining notes are on the crystal's structure and ground state.", "The crystal's relaxation began in space group P3_1 with 27 atoms in the primitive cell, and ended within 0.03 Å of the higher symmetry of space group P3_121."]}, "run_times": {"this_property": ["r²SCAN relaxation in a fixed cell, 5 runs (27 atoms, 147 k-points): from 14 s (1 step) to 33 s (5 steps) on 16 vCPUs (AMD EPYC), summing to 2.0 min.", "r²SCAN single point with band energies, 3 runs (27 atoms, bands at 41 k-points): from 12 s (32 k-points) to 15 s (36 k-points) on 16 vCPUs (AMD EPYC), summing to 42 s.", "Together these used 43 vCPU-minutes."]}}